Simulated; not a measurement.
{"formula": "Th2PuSe3", "space_group": "P-3m1", "property": "electric field gradients and quadrupole couplings", "method": {"name": "r²SCAN+rVV10", "program": "dft", "known_error": "In our tests on 74 crystals, none a known magnet or with a U, 83 quadrupole couplings lay typically 10% from the measured ones, but small ones can be far off, and in four salts with nearly degenerate d orbitals Fe's Mössbauer splittings were mostly 1.6 to 3 times too large."}, "notes": ["The gradients are for atoms at rest. Vzz is the tensor's principal value of largest size. A coupling is the size of eQVzz/h, for the isotope's tabulated quadrupole moment Q (Stone, IAEA, INDC(NDS)-0833, 2021). A site's number counts its element's sites in the structure's order.", "Spin–orbit coupling is left out, which can move the gradients at and beside Th and Pu. In our tests it moved some heavy elements' by next to nothing, and Bi's in Bi₂Se₃ by over half.", "We haven't compared a gradient at Th with measurement, so the known error doesn't cover it.", "The gradients are those of the magnetic state, whose order, uneven filling of the orbitals or slight distortion can give a site a gradient or an asymmetry that the structure's symmetry forbids. Where it makes a site's atoms differ, the largest is given. An NQR line leaves out the hyperfine field of that order, which would split it.", "The remaining notes are on the crystal's structure and ground state.", "A partly filled 5f shell has several states in r²SCAN, and a calculation can end in one that is up to 0.1 eV per atom above the lowest, with another gap and another ranking of the magnetic orders. In our tests, r²SCAN's volumes for metals with moments on plutonium ran from 6% too small to 10% too large.", "The ground state's moments on plutonium are the spins alone, without the orbital moments that spin–orbit coupling brings. The real moments on plutonium, and their order, may be quite different, and in many such metals they vanish.", "DFT can miss strong correlation in the 5f bands of plutonium, so the real states at the Fermi level may be quite different.", "r²SCAN+rVV10 can give a metal moments that are too large, or that the real one lacks, and can choose the wrong order."], "caution": "Some of these results are doubtful; see the notes after them.", "values": {"sites": {"Th": {"Vzz_1e21_V_per_m2": -0.74, "asymmetry": 0.84, "Vzz_axis": "at 45° to its shortest bond (to Se)", "isotope": "229Th", "quadrupole_coupling_size_MHz": 55.8, "highest_NQR_line_MHz": 15.2}, "Pu": {"Vzz_1e21_V_per_m2": null}, "Se1": {"Vzz_1e21_V_per_m2": 0.73, "asymmetry": 0.7}, "Se2": {"Vzz_1e21_V_per_m2": -0.28, "asymmetry": 0.74}}}, "structure": {"cell": {"a": 4.186, "c": 10.188}, "sites": [["Th", "2d", "1/3", "2/3", 0.3336], ["Pu", "1a", 0, 0, 0], ["Se", "1b", 0, 0, 0.5], ["Se", "2d", "1/3", "2/3", 0.8376]], "relaxed_in": "r²SCAN+rVV10", "starting_structure": "a guess, made by putting other elements into another crystal's structure, and relaxing or resizing it with learned potentials"}, "ground_state": {"method": "r²SCAN+rVV10", "program": "dft", "energy_above_hull_meV_per_atom": 8, "magnetic_order": "antiferromagnetic"}, "notes_on_the_results": {"notes": ["In 10²¹ V/m², Vzz comes out as +7.53 (asymmetry 0.92) at Pu. That isn't given as a value, since the f shell may be partly filled, and this calculation can't be relied on for which of its orbitals are filled.", "At Th, a coarser mesh of k-points changes the gradient by 22%.", "At Se1 and Se2, a coarser mesh of k-points may change the gradient by up to a quarter, or by 0.04 × 10²¹ V/m² where it is small.", "Where the asymmetry is near 1, Vzz's sign and axis say little.", "The remaining notes are on the crystal's structure and ground state.", "A distortion to a lower symmetry strains the crystal by up to 1.0%, which is averaged out in the structure that is given."]}, "run_times": {"this_property": ["r²SCAN+rVV10 single point with electric field gradients, 2 runs (12 atoms, spin-polarised): 30 s (288 k-points) and 56 s (675 k-points) on 16 vCPUs (AMD EPYC)."]}}